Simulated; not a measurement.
{"formula": "Ag3VO4", "space_group": "Pmn2_1", "property": "Bader charges", "method": {"name": "r²SCAN, with Bader's analysis of the density", "program": "our DFT code", "known_error": "In our tests on over 100 crystals, our DFT code's and VASP's mean charges of an element differed by 0.01 e in the median, and by about 0.3 e at most, in perchlorates, where our DFT code's match a calculation with all the electrons."}, "notes": ["A Bader charge is not an oxidation state: in a salt it's usually smaller, and in an alloy it also counts how the atoms share the space.", "Our own script averages the atoms' charges, and gives any maximum of the density on a bond between two like atoms of a non-metal or metalloid to those atoms.", "The remaining notes are on the crystal's structure and ground state.", "r²SCAN puts Cu's and Ag's filled d levels too high, so such a compound's gap is typically 0.8 to 1.5 eV too narrow, and can close."], "caution": "The crystal's structure or ground state is in some doubt; see the notes after the results.", "structure": {"cell": {"a": 6.815, "b": 5.54, "c": 6.216}, "sites": [["Ag", "2a", 0, 0.1823, 0], ["Ag", "4b", 0.2081, 0.7013, 0.0076], ["V", "2a", 0, 0.8273, 0.5543], ["O", "2a", 0, 0.1245, 0.6394], ["O", "2a", 0, 0.8218, 0.2812], ["O", "4b", 0.21, 0.6838, 0.6485]], "relaxed_in": "r²SCAN", "starting_structure": "a calculated one from the Alexandria database"}, "values": {"mean_charges_e": {"Ag": 0.67, "V": 2.21, "O": -1.06}, "mean_basin_volumes_Å3": {"Ag": 18.6, "V": 7.4, "O": 13.6}}, "ground_state": {"method": "r²SCAN", "program": "our DFT code", "energy_above_hull_meV_per_atom": 21, "magnetic_order": "none"}, "notes_on_the_results": {"notes": ["The remaining notes are on the crystal's structure and ground state.", "The crystal lies 21 meV per atom above another structure of this formula, a measured one (COD 4001677) in space group C2/c."]}, "run_times": {"this_property": ["Our DFT code, r²SCAN single point with Bader charges (16 atoms, 160 k-points): 38 s on 4 vCPUs (AMD EPYC)."]}}